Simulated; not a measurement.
{"formula": "SrS3O9", "space_group": "P2_1", "property": "relaxed structure and formation energy", "method": {"name": "r²SCAN", "program": "dft", "known_error": "On oxides and halides in our tests, it missed measured formation enthalpies by 0.07 eV per atom and volumes by 1% on average. Its competing phases and elements may have used any of our builds. Put on one zero, their energies agreed within 0.13 meV per atom in nine of ten, but about one magnetic run in fifty ended in another state."}, "notes": ["DFT took every step of the relaxation. No distortion of lower symmetry was looked for, except any that an order of spins or orbitals brings, so the crystal may be unstable against one.", "The hull is built from a list of measured and predicted phases of these elements, in the same method. Most of those were relaxed by a learned potential and then loosely by DFT, which in a few left the potential's cell as it was.", "A label such as S1 counts that element's sites, in the structure's order.", "The formation energy is relative to fcc Sr (ferromagnetic in r²SCAN, unlike the real metal; the moments lower that metal by about 8 meV per Sr atom), orthorhombic S₈ and O₂ molecules.", "Our list of phases has no other structure of this formula, so none was compared.", "The gap in r²SCAN is typically 20 to 30% too narrow, by our tests."], "caution": "Some of these results are doubtful; see the notes after them.", "structure": {"cell": {"a": 7.148, "b": 7.63, "c": 8.639, "beta": 125.76}, "sites": [["Sr", "2a", 0.072, 0, 0.3409], ["S", "2a", 0.055, 1.0012, 0.7429], ["S", "2a", 0.3063, 0.3975, 0.2221], ["S", "2a", 0.4626, 0.8457, 0.178], ["O", "2a", 0.0729, 0.8232, 0.6951], ["O", "2a", 0.2013, 0.5246, 0.3095], ["O", "2a", 0.1754, 0.4395, 1.0213], ["O", "2a", 0.0475, 0.1339, 0.6187], ["O", "2a", 0.2781, 0.2213, 0.2657], ["O", "2a", 0.2167, 1.0451, 0.9436], ["O", "2a", 0.3544, 0.854, 0.2761], ["O", "2a", 0.335, 0.4553, 0.7405], ["O", "2a", 0.5417, 0.46, 0.332]], "relaxed_in": "r²SCAN", "before_relaxation": {"source": "a calculated one from the Alexandria database", "space_group": "P2_1", "cell": {"a": 7.473, "b": 7.538, "c": 8.302, "beta": 112.07}, "sites": [["Sr", "2a", 0.0058, 0, 0.335], ["S", "2a", 0.1179, 0.9935, 0.7579], ["S", "2a", 0.2209, 0.3915, 0.1619], ["S", "2a", 0.4822, 0.8575, 0.2582], ["O", "2a", 0.0953, 0.8359, 0.6455], ["O", "2a", 0.096, 0.5345, 0.2389], ["O", "2a", 0.1351, 0.4135, 0.9736], ["O", "2a", 0.1377, 0.1527, 0.6623], ["O", "2a", 0.1845, 0.2176, 0.22], ["O", "2a", 0.2537, 0.974, 0.9334], ["O", "2a", 0.3382, 0.8744, 0.3353], ["O", "2a", 0.36, 0.4851, 0.6799], ["O", "2a", 0.4134, 0.4598, 0.245]]}}, "values": {"formation_energy_eV_per_atom": -1.718, "energy_above_hull_meV_per_atom": 21, "cohesive_energy_eV_per_atom": 4.51, "band_gap_eV": 3.75, "gap_is_direct": false, "least_direct_gap_eV": 3.81, "density_g_per_cm3": 2.85, "volume_Å3_per_atom": 14.7, "magnetic_order": "none", "dimensions_of_bonding": 3, "is_polar": true, "nearest_neighbours_Å": {"S–O": 1.44, "Sr–O": 2.56}, "neighbours": {"Sr": "8 O at 2.56 to 3.00 Å [1 more O at 3.34 Å]", "S1": "4 O (3 at 1.45 and 1 at 1.62 Å)", "S2": "4 O (1 at 1.44, 2 at 1.45 and 1 at 1.65 Å)", "S3": "2 O at 1.44 and 1.45 Å (114° apart)", "O1, O3, O5, O7, O8 and O9": "1 S at 1.44 to 1.45 Å and 1 Sr at 2.56 to 2.64 Å", "O2": "2 S at 1.62 and 1.65 Å (123° apart)", "O4": "1 S at 1.45 Å and 2 Sr at 2.71 and 3.00 Å", "O6": "1 S at 1.45 Å"}, "lowest_mixture_of_other_formulas": [{"formula": "SrS3O10", "space_group": "P2_1/c", "share_of_atoms": 0.897, "formation_energy_eV_per_atom": -1.731, "structure_is_by_analogy": true}, {"formula": "SrSO4", "space_group": "Pnma", "share_of_atoms": 0.077, "formation_energy_eV_per_atom": -2.422, "structure_is_from": "the Materials Project"}, {"formula": "S", "share_of_atoms": 0.026}], "energy_above_that_mixture_meV_per_atom": 21}, "notes_on_the_results": {"notes": ["The crystal's relaxation moved far from the starting structure.", "Through its 8 O, Sr shares corners with 2 Sr and 8 S. Through their 4 O, S1 and S2 each share corners with 3 Sr and 1 S (S–O–S 123°). Through its 2 O, S3 shares corners with 2 Sr.", "Started from a learned potential's guess instead, DFT ends with 26 of the 26 atoms over 0.15 Å from the places that are given, by up to 1.18 Å for O, in a cell that is strained by up to 34%. That is 317 meV higher for all 26 atoms together, or 12 meV per atom.", "No moments survive from a start with parallel spins.", "The band gap is indirect, from the zone-boundary point k = (0, 0, 0.5) to the zone-boundary point k = (0.5, 0, −0.5). The least direct gap lies at the zone-boundary point k = (0, 0, 0.5). Here k is in the reciprocal axes of the conventional cell."]}, "run_times": {"relaxation_and_ground_state": ["The learned potential PET-MAD, first guess at the structure, which DFT may not use (26 atoms): 20 s on 4 vCPUs (AMD EPYC).", "r²SCAN single point, 4 runs (26 atoms): from 12 s (3×3×3 k-mesh, spin-polarised) to 19 s (96 k-points) on 16 vCPUs (AMD EPYC), summing to 63 s.", "r²SCAN relaxation, 5 runs (26 atoms): from 8 s (16 k-points, 2 steps) to 40 s (24 k-points, 25 steps) on 16 vCPUs (AMD EPYC), summing to 1.8 min.", "r²SCAN single point with band energies, 2 runs (26 atoms, 30 k-points): 16 s (bands at 74 k-points) and 17 s (bands at 39 k-points) on 16 vCPUs (AMD EPYC).", "r²SCAN single point with band energies (26 atoms, 30 k-points, bands at 10 k-points): 21 s on 4 vCPUs (AMD EPYC).", "Together these used 57 vCPU-minutes."]}}